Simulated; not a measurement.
{"formula": "AgCuVO4", "space_group": "Pnma", "property": "phonon spectrum", "method": {"name": "harmonic phonons by finite displacements in r²SCAN", "program": "The DFT code for the forces and phonopy 4.13 for the interpolation, with our own scripts for the force constants and sums", "known_error": "In our tests of r²SCAN on magnetic insulators, mostly with a U, the highest optical frequency at Γ, without any longitudinal shift, was typically 1% from the measured one and at worst 35% (17 crystals), and the entropy, which lacks the spins' part, up to 22% too low (4)."}, "notes": ["The force constants are from frozen waves at 8 distinct wavevectors, on a superlattice that is at least 10 Å across.", "Its magnetic state has less symmetry than its space group, as has any distortion that comes with it, which can split modes, and where it makes two kinds of one named point, the softer is listed.", "The LO–TO splitting is from Born charges and ε∞ found by perturbation theory with PBEsol+U, on the crystal as relaxed in PBEsol+U, with a U of 7 eV on Cu and 2.4 eV on V, so the longitudinal modes and the highest frequency are less sure than the rest.", "The optical frequencies at Γ are without the shift of the longitudinal modes.", "The sums over the modes are given whether or not the crystal survives to each temperature, and leave out anharmonicity, thermal expansion and the spins' part.", "An instability between the calculated wavevectors could be missed, as could a weak one to a uniform strain.", "The Debye temperature is that of a Debye spectrum with the same mean frequency, and can lie far from the usual one, which rests on the sound waves.", "The dispersion's lines are in the reciprocal axes of the conventional cell, and run from Γ up to the wave that doubles the primitive cell. A point with * is interpolated, which is least sure for the lowest branches, and can make a real mode imaginary. At ζ = 0 the longitudinal modes have their shift for that direction.", "Wavevectors q are in the reciprocal axes of the conventional cell.", "The remaining notes are on the crystal's structure and ground state.", "r²SCAN binds monovalent Cu in oxides too weakly against divalent Cu and the metal, by about 0.1 eV for each Cu atom in our test against measurement. So it makes Cu₂O unstable against CuO and Cu, though the real one is stable.", "r²SCAN can choose the wrong magnetic order, or give one to a crystal that really has none."], "caution": "The crystal's structure or ground state is in some doubt; see the notes after the results.", "values": {"has_imaginary_modes": false, "highest_frequency_cm-1": 911, "optical_frequencies_at_gamma_cm-1": [52, 61, 63, 69, 70, 71, 75, 77, 81, 86, 88, 93, 94, 102, 116, 118, 122, 125, 128, 132, 132, 146, 153, 166, 177, 181, 189, 191, 196, 203, 210, 224, 224, 226, 228, 237, 242, 245, 249, 266, 274, 288, 292, 295, 303, 305, 326, 333, 334, 353, 364, 365, 369, 370, 374, 395, 398, 406, 417, 435, 435, 440, 460, 460, 461, 645, 647, 664, 716, 768, 786, 791, 791, 810, 813, 820, 836, 840, 841, 844, 874], "highest_longitudinal_frequency_at_gamma_cm-1": 911, "frequencies_at_zone_boundary_cm-1": {"q = (1/2, 0, 1/2)": [32, 32, 57, 57, 63, 63, 66, 66, 80, 80, 87, 87, 100, 100, 102, 102, 117, 117, 118, 118, 136, 136, 137, 137, 154, 154, 160, 160, 193, 193, 200, 200, 200, 200, 217, 217, 229, 229, 240, 240, 251, 251, 278, 278, 286, 286, 293, 293, 304, 304, 325, 325, 342, 342, 358, 358, 376, 376, 404, 404, 431, 431, 432, 432, 454, 454, 457, 457, 659, 659, 666, 666, 781, 781, 797, 797, 822, 822, 835, 835, 850, 850, 894, 894], "q = (0, 0, 1/2)": [34, 34, 52, 52, 64, 64, 67, 67, 82, 82, 97, 97, 99, 99, 106, 106, 112, 112, 114, 114, 138, 138, 142, 142, 153, 153, 169, 169, 182, 182, 190, 190, 208, 208, 216, 216, 225, 225, 241, 241, 247, 247, 279, 279, 285, 285, 291, 291, 320, 320, 331, 331, 338, 338, 358, 358, 372, 372, 396, 397, 430, 430, 435, 435, 454, 455, 458, 458, 647, 647, 679, 679, 781, 781, 797, 797, 820, 820, 836, 836, 847, 847, 897, 897], "q = (1/2, 0, 0)": [39, 39, 46, 46, 66, 66, 68, 68, 69, 69, 77, 77, 93, 93, 96, 96, 106, 106, 117, 117, 138, 138, 140, 140, 148, 148, 157, 157, 181, 181, 199, 199, 202, 202, 221, 221, 226, 226, 242, 242, 254, 254, 267, 267, 289, 289, 304, 304, 325, 325, 338, 338, 349, 349, 363, 363, 374, 374, 390, 390, 426, 426, 433, 433, 447, 447, 462, 462, 657, 657, 723, 723, 774, 774, 799, 799, 804, 804, 832, 832, 840, 840, 872, 872], "q = (0, 1/2, 1/2)": [47, 47, 63, 63, 75, 75, 85, 85, 86, 86, 88, 88, 97, 97, 113, 113, 116, 116, 127, 127, 133, 134, 149, 149, 151, 151, 153, 153, 173, 173, 174, 174, 208, 208, 210, 210, 215, 215, 241, 241, 257, 257, 272, 272, 289, 289, 290, 290, 324, 324, 340, 340, 355, 355, 355, 355, 386, 386, 386, 386, 414, 414, 436, 436, 449, 449, 460, 460, 646, 646, 672, 672, 781, 781, 801, 801, 829, 829, 841, 841, 858, 858, 868, 869], "q = (0, 1/2, 0)": [48, 48, 49, 49, 71, 71, 72, 72, 75, 75, 86, 86, 98, 98, 100, 100, 116, 116, 117, 117, 130, 131, 133, 133, 153, 153, 154, 154, 180, 180, 189, 190, 198, 198, 228, 229, 236, 236, 237, 237, 261, 261, 272, 272, 279, 279, 280, 281, 330, 330, 336, 336, 359, 359, 364, 364, 379, 380, 394, 395, 408, 408, 435, 435, 452, 452, 463, 463, 645, 645, 680, 680, 799, 800, 800, 800, 814, 814, 840, 840, 842, 842, 856, 856], "q = (1/2, 1/2, 1/2)": [56, 56, 56, 56, 80, 80, 80, 80, 88, 88, 88, 88, 104, 104, 104, 104, 122, 122, 122, 122, 130, 130, 130, 130, 152, 152, 152, 152, 178, 178, 179, 179, 213, 213, 214, 214, 235, 235, 235, 235, 265, 265, 265, 265, 278, 278, 278, 278, 332, 332, 332, 332, 358, 358, 358, 358, 380, 380, 380, 380, 433, 433, 433, 433, 453, 453, 453, 453, 658, 658, 658, 658, 789, 789, 790, 790, 837, 837, 838, 838, 863, 863, 863, 863], "q = (1/2, 1/2, 0)": [59, 59, 59, 59, 65, 65, 65, 65, 80, 80, 80, 80, 94, 94, 94, 94, 111, 111, 111, 111, 138, 138, 138, 138, 157, 157, 158, 158, 199, 199, 199, 199, 211, 211, 211, 211, 216, 216, 217, 217, 271, 271, 271, 271, 280, 280, 281, 281, 336, 336, 336, 336, 364, 364, 365, 365, 376, 376, 376, 376, 427, 427, 427, 427, 456, 456, 456, 456, 667, 667, 667, 667, 799, 799, 799, 799, 823, 823, 823, 823, 852, 852, 852, 852]}, "dispersion_cm-1": {"(ζ, 0, 0)": {"ζ = 0": [0, 0, 0, 52, 61, 63, 69, 70, 71, 75, 77, 81, 88, 91, 93, 94, 102, 116, 118, 122, 125, 128, 132, 132, 152, 153, 166, 177, 181, 189, 191, 196, 203, 210, 224, 224, 226, 228, 242, 245, 249, 249, 266, 274, 288, 292, 303, 304, 305, 326, 333, 338, 353, 364, 366, 369, 370, 374, 395, 398, 406, 417, 435, 435, 440, 460, 461, 466, 647, 664, 716, 723, 768, 786, 791, 791, 810, 813, 821, 836, 840, 841, 871, 874], "ζ = 1/4*": [22, 24, 43, 49, 62, 65, 68, 69, 71, 72, 74, 84, 84, 92, 94, 101, 103, 112, 112, 125, 126, 132, 135, 138, 148, 152, 166, 168, 175, 191, 195, 202, 203, 205, 205, 224, 226, 241, 242, 243, 247, 252, 266, 270, 287, 297, 297, 305, 310, 333, 334, 337, 348, 360, 363, 368, 369, 376, 390, 393, 419, 421, 432, 435, 441, 457, 460, 465, 650, 662, 719, 723, 770, 780, 793, 797, 807, 809, 826, 835, 840, 841, 871, 873], "ζ = 1/2": [39, 39, 46, 46, 66, 66, 68, 68, 69, 69, 77, 77, 93, 93, 96, 96, 106, 106, 117, 117, 138, 138, 140, 140, 148, 148, 157, 157, 181, 181, 199, 199, 202, 202, 221, 221, 226, 226, 242, 242, 254, 254, 267, 267, 289, 289, 304, 304, 325, 325, 338, 338, 349, 349, 363, 363, 374, 374, 390, 390, 426, 426, 433, 433, 447, 447, 462, 462, 657, 657, 723, 723, 774, 774, 799, 799, 804, 804, 832, 832, 840, 840, 872, 872]}, "(0, ζ, 0)": {"ζ = 0": [0, 0, 0, 52, 61, 69, 70, 71, 75, 76, 77, 81, 86, 88, 93, 94, 102, 116, 118, 122, 125, 128, 132, 132, 146, 153, 166, 180, 181, 189, 191, 196, 206, 210, 224, 224, 226, 228, 237, 242, 249, 254, 266, 274, 288, 292, 295, 303, 305, 326, 333, 334, 353, 364, 365, 369, 370, 374, 395, 398, 414, 417, 435, 435, 447, 460, 460, 461, 645, 647, 664, 716, 786, 791, 791, 810, 813, 821, 835, 840, 841, 842, 844, 874], "ζ = 1/4*": [23, 29, 55, 60, 60, 69, 71, 73, 75, 79, 82, 82, 85, 89, 94, 102, 106, 106, 120, 122, 124, 131, 136, 138, 141, 158, 162, 169, 177, 185, 188, 195, 205, 214, 215, 224, 231, 235, 240, 244, 246, 257, 270, 272, 279, 290, 290, 295, 316, 328, 330, 337, 362, 364, 365, 368, 370, 375, 389, 401, 408, 417, 435, 435, 447, 458, 461, 463, 645, 646, 667, 703, 792, 793, 796, 807, 813, 818, 837, 840, 843, 843, 845, 868], "ζ = 1/2": [48, 48, 49, 49, 71, 71, 72, 72, 75, 75, 86, 86, 98, 98, 100, 100, 116, 116, 117, 117, 130, 131, 133, 133, 153, 153, 154, 154, 180, 180, 189, 190, 198, 198, 228, 229, 236, 236, 237, 237, 261, 261, 272, 272, 279, 279, 280, 281, 330, 330, 336, 336, 359, 359, 364, 364, 379, 380, 394, 395, 408, 408, 435, 435, 452, 452, 463, 463, 645, 645, 680, 680, 799, 800, 800, 800, 814, 814, 840, 840, 842, 842, 856, 856]}, "(0, 0, ζ)": {"ζ = 0": [0, 0, 0, 52, 61, 63, 69, 70, 71, 75, 77, 81, 86, 88, 93, 94, 102, 116, 118, 122, 128, 128, 132, 141, 146, 153, 174, 177, 182, 189, 191, 196, 203, 210, 224, 224, 227, 228, 237, 242, 245, 249, 266, 274, 292, 293, 295, 303, 305, 326, 333, 334, 353, 364, 365, 370, 371, 388, 395, 398, 406, 417, 435, 435, 440, 460, 461, 463, 645, 647, 667, 716, 768, 786, 791, 791, 810, 813, 835, 838, 841, 844, 874, 911], "ζ = 1/4*": [22, 38, 46, 55, 62, 64, 66, 68, 74, 79, 83, 87, 87, 93, 95, 100, 111, 111, 119, 130, 133, 133, 134, 139, 154, 154, 164, 168, 179, 189, 193, 201, 204, 206, 214, 216, 219, 234, 238, 244, 248, 250, 272, 278, 287, 289, 290, 300, 313, 323, 331, 331, 343, 355, 360, 363, 369, 383, 390, 403, 419, 421, 436, 438, 445, 457, 460, 462, 646, 649, 666, 702, 773, 785, 792, 806, 806, 817, 837, 841, 842, 845, 882, 908], "ζ = 1/2": [34, 34, 52, 52, 64, 64, 67, 67, 82, 82, 97, 97, 99, 99, 106, 106, 112, 112, 114, 114, 138, 138, 142, 142, 153, 153, 169, 169, 182, 182, 190, 190, 208, 208, 216, 216, 225, 225, 241, 241, 247, 247, 279, 279, 285, 285, 291, 291, 320, 320, 331, 331, 338, 338, 358, 358, 372, 372, 396, 397, 430, 430, 435, 435, 454, 455, 458, 458, 647, 647, 679, 679, 781, 781, 797, 797, 820, 820, 836, 836, 847, 847, 897, 897]}}, "density_of_states": {"bin_width_cm-1": 50, "percent_of_modes": [2, 16, 12, 9, 10, 9, 6, 8, 6, 4, 0, 0, 1, 4, 0, 4, 7, 3, 0]}, "mean_frequency_cm-1": 333, "mean_frequency_by_element_cm-1": {"Ag": 91, "Cu": 186, "V": 392, "O": 415}, "debye_temperature_of_the_mean_frequency_K": 638, "widest_gap_cm-1": 179, "branch_groups": [{"branches": 68, "range_cm-1": [0, 466], "kinetic_energy_percent": {"O": 53, "Ag": 18, "Cu": 18, "V": 12}}, {"branches": 4, "range_cm-1": [645, 724], "kinetic_energy_percent": {"O": 75, "V": 25}}, {"branches": 12, "range_cm-1": [768, 911], "kinetic_energy_percent": {"O": 77, "V": 23}}], "zero_point_energy_meV_per_atom": 61.9, "vibrational_free_energy_meV_per_atom": {"50 K": 61, "100 K": 59, "200 K": 46, "298 K": 25, "600 K": -76, "1000 K": -266}, "vibrational_entropy_J_per_K_mol_atoms": {"50 K": 2.6, "100 K": 7.7, "200 K": 16.9, "298 K": 24.1, "600 K": 39.2, "1000 K": 51.3}, "isochoric_heat_capacity_J_per_K_mol_atoms": {"50 K": 4.8, "100 K": 10.2, "200 K": 16.4, "298 K": 19.5, "600 K": 23.1, "1000 K": 24.2}, "isochoric_specific_heat_at_298_K_J_per_g_K": 0.477, "mean_on_site_force_constant_N_per_m": {"Ag": 68, "Cu": 174, "V": 690, "O": 218}, "rms_displacement_along_one_axis_at_298_K_Å": {"Ag": 0.115, "Cu": 0.102, "V": 0.081, "O": 0.109}, "rms_displacement_along_one_axis_at_0_K_Å": {"Ag": 0.045, "Cu": 0.045, "V": 0.04, "O": 0.063}, "rms_displacement_by_axis_at_298_K_Å": {"Ag": {"a": 0.132, "b": 0.112, "c": 0.099}, "Cu": {"a": 0.096, "b": 0.103, "c": 0.105}, "V": {"a": 0.074, "b": 0.085, "c": 0.083}, "O": {"a": 0.108, "b": 0.111, "c": 0.109}}}, "measured": ["Measured: Debye temperature 342 K (orthorhombic, powder, calorimetric, relaxation calorimetry)."], "structure": {"cell": {"a": 9.169, "b": 6.763, "c": 5.381}, "sites": [["Ag", "4c", 0.1385, 0.25, 0.4799], ["Cu", "4a", 0, 0, 0], ["V", "4c", 0.31, 0.25, 0.9369], ["O", "4c", 0.1132, 0.25, 0.9222], ["O", "4c", 0.3716, 0.25, 0.2305], ["O", "8d", 0.1247, 0.5483, 0.2792]], "relaxed_in": "r²SCAN", "starting_structure": "a calculated one from the Materials Project"}, "ground_state": {"method": "r²SCAN", "program": "dft", "energy_above_hull_meV_per_atom": 11, "magnetic_order": "antiferromagnetic"}, "notes_on_the_results": {"notes": ["The zone's boundary is listed only where a wave doubles the cell. The softest mode there has 42% of its kinetic energy on Cu, 32% on Ag and 16% on O, and moves the atoms mostly along b. Cu moves furthest.", "The forces are those of its calculated antiferromagnetic order at 0 K.", "The remaining notes are on the crystal's structure and ground state.", "Without a U, the gap in r²SCAN of a compound with moments on an open d shell can be several times too narrow."]}, "run_times": {"this_property": ["r²SCAN single point, 210 runs (spin-polarised): from 2.3 min (56 atoms, 48 k-points) to 12 min (112 atoms, 24 k-points) on 16 vCPUs, summing to 23 h.", "PBEsol+U single point, 2 runs (56 atoms, 16 k-points, spin-polarised): 1.7 to 1.8 min each on 4 vCPUs (AMD EPYC).", "PBEsol+U single point (56 atoms, 60 k-points, spin-polarised): 1.7 min on 16 vCPUs (AMD EPYC).", "PBEsol+U search for the lowest filling of the orbitals (56 atoms, 4 k-points, spin-polarised, light settings): 2.5 min on 4 vCPUs (AMD EPYC).", "PBEsol+U relaxation (56 atoms, 16 k-points, spin-polarised, 7 steps): 81 s on 16 vCPUs (AMD EPYC).", "PBEsol+U single point with band energies, 2 runs (56 atoms, 60 k-points, spin-polarised): 1.9 min (bands at 13 k-points) and 3.0 min (bands at 41 k-points) on 16 vCPUs (AMD EPYC).", "PBEsol+U DFPT permittivity and Born charges with their ground state (56 atoms, 54 k-points, 96-point k-mesh for the field's response in a reduced basis, spin-polarised): 40 min on 32 vCPUs (Intel Xeon).", "phonopy, phonon spectrum and thermal properties from given force constants (28 atoms): 11 s on 4 vCPUs (Intel Xeon).", "phonopy, phonon density of states from given force constants (28 atoms): 2 s on 4 vCPUs (Intel Xeon).", "phonopy, phonon dispersion from given force constants (28 atoms): 2 s on 4 vCPUs (Intel Xeon).", "Together these used 393 vCPU-hours."]}}